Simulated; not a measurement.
{"formula": "Ta2RhPd", "space_group": "I4/mmm", "property": "optical response and colour of a metal", "method": {"name": "r²SCAN", "program": "dft", "known_error": "In our tests on 21 metals, its reflectance near 633 nm missed the measured one by 4 percentage points in the median, but by 19 to 28 in copper, TiN and AuAl₂, and in an earlier test by 38 in VN."}, "notes": ["The spectrum is that of independent particles, without local fields or spin–orbit coupling. The free electrons' damping isn't calculated, but taken as 0.1 eV. The transitions between bands are smeared by 0.1 eV, and their lifetimes, which would smooth peaks and dips, are left out.", "A reflectance is a flat surface's at normal incidence, and the colour is that of its mirror reflection in daylight. They and ε are means over polarisations. The film is free-standing and has that mean ε, and the sunlight is AM1.5G. The sphere is far smaller than the wavelength, and a value for a range is a mean over photon energy.", "The lowest plasmon is taken as the first energy at which ε₁ rises through zero with an ε₂ under 2, or under 5 if that zero is sharp. The strongest peak of energy loss can lie far higher. Over 8 eV ε₁ often grazes zero, so the plasmon can be many eV wide, and another zero could have counted. Its energy hasn't been tested against measurement."], "values": {"unscreened_plasma_energy_of_free_electrons_eV": 6.69, "least_unscreened_plasma_energy_over_polarisations_eV": 6.59, "polarisation_of_plasmon_and_onset": "none, as they are those of the mean ε", "lowest_plasmon_eV": 14.44, "interband_onset_eV": null, "reflectance_percent": {"450 nm": 54, "550 nm": 65, "633 nm": 63, "650 nm": 63}, "permittivity_at_633_nm": {"ε1": -7.8, "ε2": 29}, "interband_ε2": {"0.5 eV": 31, "0.75 eV": 25, "1 eV": 26, "1.25 eV": 30, "1.5 eV": 34, "2 eV": 28, "3 eV": 13, "5 eV": 12}, "plasmonic_quality_−ε1/ε2_at_633_nm": 0.27, "colour_CIELAB": {"L*": 84, "a*": -4, "b*": 9, "C*": 10}, "sunlight_absorbed_by_an_opaque_piece_percent": 35, "daylight_through_a_10_nm_film_percent": 17, "width_of_hyperbolic_range_eV": 0.0, "absorption_of_a_small_sphere_in_water_um2_per_um3": {"400 to 700 nm": 14, "700 to 1350 nm": 4.5}, "mean_interband_ε2_from_800_to_2500_nm": 28}, "structure": {"cell": {"a": 3.992, "c": 7.93}, "sites": [["Ta", "4d", 0, 0.5, 0.25], ["Rh", "2a", 0, 0, 0], ["Pd", "2b", 0, 0, 0.5]], "relaxed_in": "r²SCAN", "starting_structure": "a calculated one from the Alexandria database"}, "ground_state": {"method": "r²SCAN", "program": "dft", "energy_above_hull_meV_per_atom": 70, "magnetic_order": "none"}, "notes_on_the_results": {"notes": ["The free electrons' plasma energy is 6.69 eV (6.6 across c and 6.9 along c). The mean ε₁ first rises through zero at 3.74 eV, but with an ε₂ of 12 that is too damped to count as a plasmon. The lowest zero that is sharp, or has little loss, is the plasmon at 14.44 eV.", "Up to 8 eV, the mean ε₂ of the transitions between bands has a local peak of 34 at 1.6 eV. It is already over 1 at 0.3 eV, the lowest energy that is looked at, so no onset is given. A clear window, in which it stays under 1 just above the plasmon, is looked for only where the plasmon lies under 5 eV.", "At 633 nm, by axis, ε is −11 + 35i across c and −1.3 + 18i along c. Depending on the polarisation, it reflects 68% across c and 53% along c, a contrast of 15 points.", "The absorption of a small sphere of it in water has no strong, clear peak between 0.5 and 5 eV, but rises to 42 μm² per μm³ by 5 eV. The sphere's plasmon needs ε₁ near −3.5 and a small ε₂.", "From 2.81 eV to 5.51 eV, ε₁ is negative for one polarisation and positive for another. But to count as hyperbolic it has to be larger in size than ε₂ in both, and no such range is 0.05 eV wide. Within that stretch it comes nearest at 3.64 eV, where ε is −3.3 + 14i across c and 3.7 + 11i along c."]}, "run_times": {"this_property": ["r²SCAN single point with independent-particle optics (4 atoms, 972 k-points, 486-point k-mesh for the optics, 72 bands, k·p interpolation between the k-points): 38 s on 4 vCPUs (AMD EPYC)."]}}